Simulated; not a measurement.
{"formula": "CuAuF5", "space_group": "C2/c", "property": "a calculation that gave no result", "of": {"calculation": "magnetocrystalline anisotropy", "settings": {"functional": "r2SCAN", "self-consistent": false}}, "method": {"name": "magnetocrystalline anisotropy, for the crystal as relaxed in r²SCAN+U+rVV10 (U = 3 eV on Cu)", "program": "dft"}, "notes": ["The remaining notes are on the crystal's structure and ground state.", "In our tests on five chlorides and bromides, the gap in r²SCAN with a U was up to 1.5 eV too narrow. We have tested no fluoride, whose gap may be several eV too narrow.", "With spin–orbit coupling a gap in r²SCAN+U+rVV10 is usually too narrow, so it needn't be nearer the real one than the gap without.", "r²SCAN+U+rVV10 can choose the wrong magnetic order, or give one to a crystal that really has none.", "Where Cu is beyond divalent, the gap and the moments can be false: r²SCAN with a U gave both to LaCuO₃, whose films are paramagnetic metals (Wang et al., arXiv:2504.07369, 2025)."], "caution": "The crystal's structure or ground state is in some doubt; see the notes after the results.", "structure": {"cell": {"a": 6.682, "b": 7.925, "c": 6.889, "beta": 93.05}, "sites": [["Cu", "4a", 0, 0, 0], ["Au", "4e", 0, 0.3796, 0.25], ["F", "4e", 0, 0.8995, 0.25], ["F", "8f", 0.1287, 0.1936, 0.3918], ["F", "8f", 0.1523, 0.4491, 0.8938]], "relaxed_in": "r²SCAN+U+rVV10 (U = 3 eV on Cu)", "starting_structure": "a calculated one from the Alexandria database"}, "ground_state": {"method": "r²SCAN+U+rVV10", "program": "dft", "energy_above_hull_meV_per_atom": 64, "magnetic_order": "antiferromagnetic"}, "notes_on_the_results": {"notes": ["The anisotropy is not settled, since second variation couldn't be solved, and self-consistent runs alone aren't made for an order of so low a symmetry. The finest k-mesh has 63 points, with a smearing of 0.05 eV.", "The remaining notes are on the crystal's structure and ground state.", "Another structure of this formula, a measured one (COD 1510115) in space group P-1, lies 57 meV per atom below the crystal."]}, "run_times": {"this_calculation": ["r²SCAN single point with force-theorem magnetic anisotropy, stopped by an error (14 atoms, 63 k-points, spin-polarised): 31 s on 16 vCPUs (AMD EPYC).", "r²SCAN single point (14 atoms, 63 k-points, spin-polarised): 19 s on 16 vCPUs (AMD EPYC).", "pymatgen, Ewald sums of magnetic dipoles: 1 s on 4 vCPUs (AMD EPYC).", "Together these used 13 vCPU-minutes."]}}